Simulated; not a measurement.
{"material": "amorphous Al₅₄Ti₄₆ oxide", "nominal_atomic_percent": {"Al": 19.78, "O": 63.37, "Ti": 16.85}, "how_its_cells_were_made": "The learned potential PET-MAD-S 1.6 cooled 6 melts of about 101 atoms (starting temperature 3000 to 3500 K) at 67 to 76 K/ps, with its pressure corrected to DFT's, to 45% of their starting temperature, and then to 300 K in a few ps. VASP, in r²SCAN+rVV10 without spin, then relaxed each glass's atoms and volume at 0 K. Springs kept the hot anions from pairing. So fast a quench leaves more disorder than a real glass has, and the composition may really crystallise or unmix.", "cell": "Number 3 of 6. One cell's values scatter about the glass's.", "atoms_in_the_cell": {"Al": 20, "O": 64, "Ti": 17}, "structure": {"method": "A learned potential's quench, last relaxed in r²SCAN+rVV10 by our DFT code.", "cubic_cell_side_angstrom": 10.44, "positions_angstrom": {"Al": [[2.37, 0.88, 6.64], [3.96, 5.88, 10.34], [8.26, 2.37, 8.12], [9.53, 5.15, 9.39], [1.92, 4.07, 8.79], [0.29, 3.07, 6.09], [6.97, 10.18, 6.99], [4.93, 2.11, 6.57], [8.91, 3.12, 0.36], [0.31, 5.93, 5.02], [6.46, 6.67, 3.74], [2.82, 2.48, 4.09], [0.59, 0.71, 3.91], [6.9, 5.52, 0.94], [4.32, 4.99, 5.37], [3.25, 1.31, 9.4], [4.35, 4.43, 2.64], [6.83, 2.77, 2.48], [4.87, 9.05, 9.34], [4.37, 1.27, 1.65]], "O": [[6.55, 1.43, 6.48], [5.91, 8.04, 2.85], [9.91, 8.0, 1.5], [0.05, 5.22, 2.48], [3.64, 1.62, 7.69], [6.52, 2.93, 8.57], [9.07, 6.76, 8.9], [3.54, 5.39, 1.48], [6.66, 5.62, 7.46], [8.97, 2.77, 6.47], [8.64, 9.36, 9.84], [8.01, 1.74, 10.19], [4.46, 6.62, 6.17], [7.69, 8.51, 7.25], [7.62, 5.99, 2.61], [8.05, 9.89, 2.21], [1.39, 1.75, 5.37], [1.7, 7.04, 4.87], [7.17, 7.26, 0.42], [6.02, 10.4, 8.58], [8.52, 3.05, 2.14], [5.28, 5.39, 3.96], [1.03, 0.67, 7.78], [5.53, 9.42, 5.94], [4.87, 3.87, 6.6], [4.83, 0.04, 3.01], [2.02, 2.53, 9.8], [3.13, 4.2, 4.39], [9.59, 1.8, 4.12], [9.61, 7.09, 4.21], [3.99, 2.63, 2.67], [2.79, 0.58, 0.93], [0.21, 0.31, 2.16], [6.01, 4.16, 1.8], [7.25, 7.27, 5.18], [0.11, 4.21, 4.72], [10.18, 8.75, 7.13], [0.14, 3.11, 0.98], [2.23, 7.17, 7.59], [3.6, 8.33, 4.21], [0.09, 0.52, 10.24], [8.13, 10.16, 5.36], [6.86, 2.51, 4.19], [2.04, 8.42, 1.81], [5.69, 5.39, 10.02], [1.41, 3.66, 7.22], [10.26, 6.17, 6.67], [4.65, 1.89, 10.31], [3.34, 9.96, 9.21], [6.25, 1.36, 1.6], [0.11, 9.46, 4.53], [5.59, 9.73, 0.4], [3.57, 4.8, 8.93], [2.31, 10.43, 3.73], [2.85, 9.63, 6.23], [3.92, 1.47, 5.22], [9.34, 3.46, 8.99], [0.88, 8.58, 9.47], [5.78, 7.81, 8.54], [1.38, 2.33, 2.93], [8.62, 0.61, 7.84], [3.7, 7.67, 10.13], [8.47, 4.89, 0.35], [0.82, 5.45, 9.26]], "Ti": [[1.86, 8.68, 3.56], [0.46, 7.1, 8.06], [6.27, 7.27, 6.76], [9.46, 9.71, 1.13], [8.05, 1.68, 5.18], [6.31, 1.13, 10.03], [2.34, 8.89, 0.05], [2.95, 7.76, 6.08], [1.15, 1.57, 0.91], [10.23, 3.4, 2.92], [7.69, 7.9, 9.32], [10.16, 10.19, 8.49], [9.14, 8.62, 5.54], [4.27, 9.98, 4.74], [6.25, 9.58, 2.12], [9.36, 6.58, 2.45], [5.55, 4.49, 8.38]]}}, "density": {"method": "The volume that VASP's r²SCAN+rVV10 gave after the learned potential's quench.", "known_error": "It was 4% from the measured density (root mean square) in 45 oxide glasses and dense films.", "g_per_cm3": 3.47}, "thermal_conductivity": {"method": "Calculated by the harmonic theory of Allen and Feldman, in r²SCAN+rVV10 without spin, by our plane-wave PAW DFT code. That relaxed the cell's atoms again at its volume, to 0.003 eV/Å, and found its force constants by perturbation theory, at 500 eV and Γ. They were interpolated to 4×4×4 wavevectors, with the long-ranged forces of the Born charges. A mode's diffusivity sums its couplings to the others by the heat flux, and we gave that sum's delta function a Gaussian's standard deviation of 1.4 meV, which is four spacings of the lower half of the modes. The modes have Bose–Einstein statistics, and the structure is frozen at every temperature. Anharmonicity, the long free paths of sound waves, any electrons' heat and a film's interfaces are left out.", "known_error": "It usually reads low, and it failed its check on films. For about 55 bulk oxide glasses at room temperature, it gave a median 0.8 of the measured value, and 0.65 to 1.1 for eight in ten. About a quarter of those were measured as diffusivities, which we multiplied by our own heat capacities. For 19 oxide and nitride films the median was 0.8 too, but that range was 0.5 to 1.6, and it predicted the changes between one laboratory's films no better than assuming none. In–Zn and In–Ga–Zn oxides read 0.45 to 0.75, and no oxide of Hf or Zr could be checked. Other temperatures are nearly unchecked, and the cold values can be much lower still, as Si₃N₄'s was at 100 K.", "at_300_k_w_per_m_k": 1.27, "along_x_y_and_z_at_300_k_w_per_m_k": [1.19, 1.25, 1.37], "by_temperature_w_per_m_k": {"100 K": 0.517, "150 K": 0.79, "200 K": 1.0, "250 K": 1.16, "300 K": 1.27, "400 K": 1.42, "500 K": 1.51, "600 K": 1.56}}, "dielectric_response": {"method": "Perturbation theory in r²SCAN+rVV10 by our DFT code, on a shifted 2×2×2 mesh, with the ions' part from the harmonic modes at Γ. One soft mode can dominate that part in a cell.", "known_error": "These weren't themselves checked against measurements. In 356 oxide cells both constants were a median 2% above those of a method in VASP, whose static constant erred by about 25% against measured oxides. That one was 1.6 to 1.8 times too high for five of nine films with much La or Zr, and only 0.4 to 0.6 of the four highest measured constants, those of Nb₂O₅, SrTa₂O₆, LaLuO₃ and a bismuth borate.", "electronic_dielectric_constant": 3.98, "static_dielectric_constant": 14.9, "mean_born_charges_e": {"Al": 3.07, "O": -2.18, "Ti": 4.59}}, "run_times": ["r²SCAN+rVV10 relaxation, perturbation theory with a field and Allen–Feldman sums in our DFT code (101 atoms): 497 s on 16 vCPUs (AMD EPYC)."]}